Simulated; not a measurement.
{"title": "The residual resistivity of Mo2N (fcc metal with ordered N in half of its octahedral holes) with vacancies on sites of Mo, 6.2 for each 100 of all its sites, which is 9% of its Mo sites", "composition, at.%": {"Mo": 64.4, "N": 35.6}, "the perfect crystal": "Mo2N (fcc metal with ordered N in half of its octahedral holes), I4_1/amd (141)", "series": ["The residual resistivity of Mo2N (fcc metal with ordered N in half of its octahedral holes) with vacancies on sites of Mo", "The residual resistivity of Mo2N (fcc metal with ordered N in half of its octahedral holes) with defects, about 6 for each 100 of all the crystal's sites", "The residual resistivity of nitrides with vacancies on sites of the other element, about 6 for each 100 of all the crystal's sites"], "method": "The Kubo–Greenwood formula, summed by our own script on the levels and velocities of plane-wave PAW DFT in VASP 6.6.1, in r²SCAN, PBEsol and LDA, all on structures that PBEsol relaxed at 520 eV on 2×2×2 k-points. Each method has one self-consistent run on each cell, on 8 other inequivalent k-points, at 400 eV, with a Gaussian smearing of 0.1 eV and the PBE PAW datasets N and Mo. The runs have no spin, and no moments were tried. A periodic cell conducts perfectly by itself, so each one's conductivity, as a mean over directions, was summed with an added scattering rate η of 0.1 to 0.5 eV (a Lorentzian's half width), and fitted to 1/(ρ + aη) + cη. The result is the cells' mean ρ, and the extrapolation is our own. The atoms are at rest, so it leaves out phonons, as well as grain boundaries, surfaces, spin–orbit coupling and localisation beyond the cell.", "structures found by": "Three supercells of different shapes each had 128 Mo and 64 N sites. In each, 12 random Mo atoms were taken out. Each cell was shaken and relaxed on the learned potential PET-MAD, and PBEsol then relaxed its atoms and its cell. The disorder is frozen in, and wasn't annealed. We didn't calculate whether the crystal would hold so much, or would hold it in this form, so a real film may instead have other defects, clusters or a second phase.", "our tests": "We compared about 680 of our results with about 3 defects for each 100 sites, in PBEsol, with the dilute limit by another method and program, which they needn't match exactly. In hosts with ample carriers, about 530 defects with no spin gave a median of 0.99 times that limit, with four fifths between 0.78 and 1.22 times, and all between 0.3 and 2.5. Another 70 weak scatterers, whose limit is under 5 µΩ·cm, gave 0.8 to 2.3 times, and 34 that were run with spin 0.2 to 1.9. In semimetals and other hosts with few carriers, 46 gave 0.1 to 3.3 times. That leaves out the cases that we call unresolved and ten whose guests lay in another place, and no larger amount was compared. The functionals share these errors, so their spread is no bound on them.", "lab check": "This method narrowly passed its lab check on crystals. r²SCAN (or PBEsol, for three with moments) was off by a factor of 1.32 on average, where our limit for passing is 1.35, against the measured residual resistivities of 21 crystals with 2 to 26% of vacancies or solutes. It gave 0.6 to 1.3 times the measured value, but 3.5 times for one nitride whose perfect crystal is unstable. It put in the right order all ten pairs that differ only in amount, and whose measured values differ by over 20%. None had interstitials or exchanged atoms, and none was of NiAl, TiN, Ru, Mo, Rh or Ir.", "doubts": ["Some of these results are doubtful; see the notes after them."], "results": {"r²SCAN": {"the residual resistivity, in µΩ·cm": 144, "the same from each cell alone, µΩ·cm": [140, 136, 156], "the same from η of 0.2 to 0.6 eV, µΩ·cm": 143, "the same for the perfect crystal, which should give zero, µΩ·cm": 6.6, "states at the Fermi level, per eV and atom": 0.45, "the perfect crystal's states there": 0.51}, "PBEsol": {"the residual resistivity, in µΩ·cm": 139, "the same from each cell alone, µΩ·cm": [135, 132, 149], "the same from η of 0.2 to 0.6 eV, µΩ·cm": 138, "the same for the perfect crystal, which should give zero, µΩ·cm": 7.0, "states at the Fermi level, per eV and atom": 0.49, "the perfect crystal's states there": 0.54}, "LDA": {"the residual resistivity, in µΩ·cm": 138, "the same from each cell alone, µΩ·cm": [135, 131, 149], "the same from η of 0.2 to 0.6 eV, µΩ·cm": 138, "the same for the perfect crystal, which should give zero, µΩ·cm": 7.0, "states at the Fermi level, per eV and atom": 0.49, "the perfect crystal's states there": 0.54}}, "the methods' range, as % of their mean": 4, "the resistivity over the number of defects for each 100 of all the sites, µΩ·cm": {"r²SCAN": 23, "PBEsol": 22, "LDA": 22}, "each element's rough share of the states at the Fermi level within the atoms' spheres, in r²SCAN, %": {"Mo": 94, "N": 6}, "the relaxed cells, in PBEsol": {"density, g/cm³": 8.99, "the perfect crystal's density, g/cm³": 9.58, "swelling over the perfect crystal with as many sites, % by volume (unsure by 0.5 points or more)": -2.7, "the largest principal strain of any cell against the perfect crystal, at equal volumes, % (unsure by up to 2 points)": 1.9, "rms move of the atoms from their sites, Å": 0.1, "shortest and typical distance from an atom of the first element to the nearest of the second, Å": {"N–N": [2.65, 2.78], "N–Mo": [1.95, 2.06], "Mo–Mo": [2.52, 2.72]}}, "the first cell": {"vectors, Å": [[-6.279, -10.47, -3.967], [10.453, -6.281, -3.948], [2.103, -6.276, 11.868]], "atoms, Å": [["N", 2.06, -14.67, -3.98], ["N", 2.07, -12.56, -1.96], ["N", 2.11, -18.83, 3.82], ["N", 2.13, -16.74, 6.03], ["N", 4.18, -16.76, 0.02], ["N", 4.14, -14.68, 2.02], ["N", 6.27, -14.68, -3.9], ["N", 6.27, -12.54, -1.72], ["N", 6.3, -18.84, 4.0], ["N", 6.32, -16.74, 5.94], ["N", -4.17, -12.58, 0.01], ["N", 6.3, -16.71, -1.98], ["N", -2.07, -10.48, -4.03], ["N", -2.09, -8.36, -2.18], ["N", -2.09, -14.66, 4.05], ["N", -2.09, -12.6, 5.9], ["N", -0.05, -12.51, 0.0], ["N", 0.0, -10.45, 1.84], ["N", 2.07, -10.47, -3.99], ["N", 2.06, -8.37, -2.09], ["N", 2.1, -14.68, 3.85], ["N", 2.05, -12.53, 5.92], ["N", 4.13, -12.56, 0.0], ["N", 4.17, -10.47, 1.95], ["N", 6.27, -10.46, -3.98], ["N", 6.25, -8.39, -2.11], ["N", 6.29, -14.65, 3.97], ["N", 6.28, -12.55, 5.9], ["N", 8.41, -12.55, 0.04], ["N", 8.38, -10.43, 2.17], ["N", -2.08, -10.46, 4.16], ["N", 8.3, -14.53, 2.02], ["N", -0.01, -8.38, 0.01], ["N", 0.06, -6.27, 1.96], ["N", 0.01, -12.49, 7.92], ["N", 0.01, -10.42, 10.01], ["N", 2.01, -10.48, 4.03], ["N", 2.08, -8.35, 5.94], ["N", 4.17, -8.4, 0.08], ["N", 4.13, -6.29, 1.98], ["N", 4.18, -12.57, 7.94], ["N", 2.09, -4.2, -2.01], ["N", 6.28, -10.49, 3.99], ["N", 6.37, -8.38, 5.9], ["N", 8.4, -8.38, -0.04], ["N", 2.1, -16.76, -2.03], ["N", 8.37, -12.57, 7.86], ["N", 6.27, -4.18, -1.84], ["N", 10.45, -10.47, 4.0], ["N", 4.14, -18.85, 1.94], ["N", -0.01, -4.15, -0.04], ["N", -0.02, -2.11, 2.05], ["N", -0.02, -8.35, 7.69], ["N", 10.45, -12.55, 5.95], ["N", 2.13, -6.27, 3.96], ["N", 2.11, -4.18, 5.81], ["N", 4.17, -4.23, -0.1], ["N", -2.12, -12.59, -1.89], ["N", 4.16, -8.36, 7.94], ["N", -2.06, -16.77, 5.91], ["N", 6.28, -6.31, 3.96], ["N", -0.04, -14.65, 1.89], ["N", 2.11, -6.28, 11.69], ["N", 4.2, -14.65, -5.9], ["Mo", 2.12, -14.67, -1.88], ["Mo", 4.17, -14.65, -3.79], ["Mo", 4.11, -14.63, -0.07], ["Mo", 2.0, -14.65, 1.78], ["Mo", 2.12, -18.84, 5.93], ["Mo", 4.19, -18.83, 3.99], ["Mo", 2.11, -12.56, -4.05], ["Mo", -0.02, -12.58, -2.02], ["Mo", 4.25, -16.77, 2.08], ["Mo", 6.34, -16.78, 0.11], ["Mo", 6.26, -16.74, 3.82], ["Mo", 4.23, -16.76, 5.78], ["Mo", 6.32, -14.57, -1.8], ["Mo", -2.08, -8.32, -0.05], ["Mo", -2.0, -8.36, 4.0], ["Mo", 6.27, -14.7, 1.87], ["Mo", 4.17, -12.58, -5.78], ["Mo", -2.06, -12.46, 7.95], ["Mo", 6.28, -12.56, -3.85], ["Mo", 4.19, -12.56, -2.03], ["Mo", -4.2, -12.59, 2.07], ["Mo", -2.07, -12.5, 0.17], ["Mo", -2.1, -12.53, 3.88], ["Mo", 6.28, -18.89, 1.91], ["Mo", -2.17, -10.45, -2.0], ["Mo", -0.03, -10.58, -3.74], ["Mo", -2.05, -10.43, 2.02], ["Mo", -2.06, -14.69, 6.11], ["Mo", -0.01, -14.68, 4.01], ["Mo", -4.11, -8.36, -2.06], ["Mo", -0.02, -12.55, 2.0], ["Mo", 2.01, -12.59, 0.13], ["Mo", 2.1, -12.58, 3.83], ["Mo", -0.04, -12.67, 5.87], ["Mo", 2.14, -10.45, -1.9], ["Mo", 4.2, -10.51, -3.81], ["Mo", 4.07, -10.5, -0.11], ["Mo", 2.02, -10.46, 1.97], ["Mo", 2.15, -14.66, 5.94], ["Mo", 4.2, -14.64, 4.11], ["Mo", 4.21, -14.66, 7.71], ["Mo", -0.07, -8.36, -2.03], ["Mo", 4.2, -12.59, 2.07], ["Mo", 6.23, -12.55, 3.81], ["Mo", 4.17, -12.53, 5.84], ["Mo", 6.25, -10.53, -1.95], ["Mo", 8.35, -10.54, -3.74], ["Mo", 8.46, -10.49, 0.03], ["Mo", 6.3, -10.44, 1.96], ["Mo", 6.26, -14.64, 6.07], ["Mo", 8.39, -14.6, 4.03], ["Mo", 4.24, -8.4, -2.0], ["Mo", 8.38, -12.46, 2.05], ["Mo", 0.12, -6.31, 3.96], ["Mo", 10.49, -12.58, 3.91], ["Mo", 8.37, -12.62, 5.77], ["Mo", -0.06, -10.58, 3.93], ["Mo", 0.09, -10.39, 7.95], ["Mo", 8.39, -16.74, 5.78], ["Mo", 0.0, -8.37, 2.06], ["Mo", 2.06, -8.42, -0.01], ["Mo", 2.09, -8.34, 3.88], ["Mo", -2.08, -6.28, -1.92], ["Mo", 2.07, -12.5, 8.01], ["Mo", -0.04, -6.27, -0.09], ["Mo", 8.37, -12.57, -1.98], ["Mo", 2.16, -10.39, 6.07], ["Mo", 4.18, -10.48, 4.02], ["Mo", 4.21, -10.47, 7.76], ["Mo", 2.1, -10.46, 9.74], ["Mo", 4.2, -8.36, 2.15], ["Mo", 6.27, -8.36, 0.03], ["Mo", 6.19, -8.4, 3.84], ["Mo", 4.2, -8.37, 5.86], ["Mo", 2.06, -6.29, -1.82], ["Mo", 6.31, -12.51, 7.99], ["Mo", 4.15, -6.3, -0.08], ["Mo", 6.26, -10.43, 6.04], ["Mo", 8.38, -10.43, 7.93], ["Mo", 4.18, -4.17, -2.17], ["Mo", 8.34, -8.43, 2.03], ["Mo", 10.49, -8.35, 0.19], ["Mo", 4.22, -18.85, -0.11], ["Mo", 6.26, -6.28, -1.97], ["Mo", 10.45, -12.53, 7.97], ["Mo", 8.39, -6.3, -0.13], ["Mo", 6.27, -6.32, 1.91], ["Mo", 10.53, -10.45, 6.04], ["Mo", -4.16, -14.6, 3.95], ["Mo", 6.27, -21.03, 3.87], ["Mo", 2.09, -14.67, -6.08], ["Mo", -0.06, -4.21, 2.05], ["Mo", 2.09, -4.1, 0.12], ["Mo", 10.51, -10.48, 1.98], ["Mo", 10.46, -14.62, 5.87], ["Mo", 2.04, -8.35, 7.99], ["Mo", 0.05, -2.02, -0.04], ["Mo", 8.26, -8.4, -2.09], ["Mo", 2.15, -6.27, 6.02], ["Mo", 4.13, -6.35, 4.01], ["Mo", 4.22, -6.28, 7.8], ["Mo", 4.17, -4.22, 1.98], ["Mo", -0.04, -14.65, -3.71], ["Mo", -2.11, -14.66, 1.95], ["Mo", 4.25, -8.38, 10.04], ["Mo", 6.31, -8.34, 7.93], ["Mo", -2.11, -12.58, -3.98], ["Mo", -4.2, -12.55, -2.08], ["Mo", -0.06, -16.74, 2.02], ["Mo", 2.06, -16.65, 0.03], ["Mo", 2.09, -16.79, 3.94], ["Mo", 0.01, -16.8, 5.78], ["Mo", 4.19, -16.75, -5.96], ["Mo", -4.18, -10.52, -3.9], ["Mo", -4.14, -10.49, -0.14], ["Mo", 4.21, -16.74, -2.04]]}, "notes_on_the_results": {"doubts": ["Even with no defects, the shaken crystal's atoms ended 0.11 Å (rms) from the sites that another functional gave, so the host is unstable, or its structure depends on the functional. Its own distortion is in these values and in the perfect crystal's.", "Even the perfect crystal changed its shape by 3% as it relaxed, from the one that another functional gave, and so may no longer have the named structure."]}, "run_times": ["relaxations with the learned potential PET-MAD, and not DFT, 4 runs (180 to 192 atoms): 38 to 81 s each on 4 vCPUs (AMD EPYC).", "PBEsol relaxation, in VASP, 4 runs (180 to 192 atoms): 1,771 to 3,963 s each on 32 vCPUs (AMD EPYC, Intel Xeon).", "r²SCAN single point with optical matrix elements, in VASP, 6 runs (180 to 192 atoms): 1,246 to 2,253 s each on 32 vCPUs (AMD EPYC).", "PBEsol single point with optical matrix elements, in VASP, 6 runs (180 to 192 atoms): 1,018 to 2,064 s each on 32 vCPUs (AMD EPYC).", "LDA single point with optical matrix elements, in VASP, 6 runs (180 to 192 atoms): 1,011 to 1,519 s each on 32 vCPUs (AMD EPYC, Intel Xeon)."]}